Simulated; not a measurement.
{"formula": "MgZn2Se3", "space_group": "Cc", "property": "Seebeck coefficient against doping and temperature", "of": {"carriers": "electrons"}, "method": {"name": "Boltzmann equation at a constant relaxation time, on HSE06's bands with spin–orbit coupling, as our own script fitted them to its levels and r²SCAN's", "program": "The DFT code and BoltzTraP2 26.3.1"}, "notes": ["BoltzTraP2 interpolated the bands from 212 k-points that symmetry leaves distinct, and misses further points near the edges by about 1 meV.", "Each mass is that of one parabolic band with as many electrons and the same conductivity or Seebeck coefficient.", "The values without an axis are for grains of all orientations side by side. In so low a symmetry the axes are the conductivity's principal ones, which are found anew at each doping and temperature.", "While one sign of carrier conducts, the coefficient depends on how the relaxation time changes with energy, and not on its length. The second set of values has scattering in proportion to the density of states, which in doped crystals missed measurements by more, nearly always falling short, and sometimes had the wrong sign.", "The highest power factor is sought among the dopings of 10¹⁷ to 10²¹ per cm³ that give the coefficient the carriers' own sign, and leave the Fermi level within 0.5 eV of the gap.", "Doping only moves the Fermi level in the static crystal's bands, which is crude at 10²¹ per cm³. Phonon drag and polarons are left out, and whether the crystal can be so doped or so heated isn't calculated.", "The remaining notes are on the crystal's structure and ground state.", "The gap in r²SCAN is typically 20 to 30% too narrow, by our tests."], "caution": "Some of these results are doubtful; see the notes after them.", "values": {"net_doping_per_cm3": [1e+18, 1e+19, 1e+20, 1e+21], "seebeck_coefficient_microvolt_per_K": {"300 K": [-260, -99, -25, null], "600 K": [-351, -168, -50, null], "900 K": [-406, -216, -74, null]}, "seebeck_coefficient_with_scattering_by_density_of_states_microvolt_per_K": {"300 K": [-212, -65, -9, null], "600 K": [-298, -121, -20, null], "900 K": [-350, -163, -32, null]}, "seebeck_coefficient_by_axis_microvolt_per_K": {"best conducting": {"300 K": [-260, -99, -25, null], "600 K": [-351, -168, -50, null], "900 K": [-406, -216, -75, null]}, "second": {"300 K": [-261, -98, -25, null], "600 K": [-351, -168, -50, null], "900 K": [-406, -216, -74, null]}, "third": {"300 K": [-260, -99, -25, null], "600 K": [-351, -168, -50, null], "900 K": [-406, -216, -74, null]}}, "conductivity_over_relaxation_time_1e18_per_ohm_m_s": {"300 K": [0.17, 1.6, 13, null], "600 K": [0.16, 1.5, 12, null], "900 K": [0.15, 1.5, 12, null]}, "conductivity_over_relaxation_time_by_axis_1e18_per_ohm_m_s": {"best conducting": {"300 K": [0.17, 1.6, 13, null], "600 K": [0.16, 1.6, 13, null], "900 K": [0.15, 1.5, 13, null]}, "second": {"300 K": [0.17, 1.6, 13, null], "600 K": [0.16, 1.5, 12, null], "900 K": [0.15, 1.5, 12, null]}, "third": {"300 K": [0.17, 1.6, 12, null], "600 K": [0.16, 1.5, 12, null], "900 K": [0.15, 1.4, 12, null]}}, "fermi_level_above_the_conduction_band_bottom_eV": {"300 K": [-0.01, 0.1, 0.42, null], "600 K": [-0.08, 0.07, 0.41, null], "900 K": [-0.17, 0.03, 0.39, null]}, "conductivity_mass_in_electron_masses": {"300 K": [0.17, 0.18, 0.22, null], "600 K": [0.18, 0.18, 0.23, null], "900 K": [0.19, 0.19, 0.23, null]}, "seebeck_mass_in_electron_masses": {"300 K": [0.16, 0.16, 0.18, null], "600 K": [0.16, 0.17, 0.18, null], "900 K": [0.17, 0.17, 0.18, null]}, "highest_power_factor_over_relaxation_time_1e10_W_per_m_K2_s": {"300 K": 1.6, "600 K": 4.5, "900 K": 8.0}, "doping_at_that_power_factor_per_cm3": {"300 K": 6e+18, "600 K": 2e+19, "900 K": 3e+19}, "seebeck_coefficient_at_that_power_factor_microvolt_per_K": {"300 K": -132, "600 K": -134, "900 K": -137}, "gap_of_these_bands_eV": 2.65}, "structure": {"cell": {"a": 7.051, "b": 12.238, "c": 7.042, "beta": 109.34}, "sites": [["Mg", "4a", 0, 0.0856, 0], ["Zn", "4a", 0.0007, 0.2527, 0.5005], ["Zn", "4a", 0.0019, 0.4172, 0.0005], ["Se", "4a", 0.37, 0.411, 0.1162], ["Se", "4a", 0.3714, 0.2432, 0.629], ["Se", "4a", 0.3861, 0.0824, 0.1296]], "relaxed_in": "r²SCAN", "starting_structure": "a calculated one from the Alexandria database"}, "ground_state": {"method": "r²SCAN", "program": "dft", "energy_above_hull_meV_per_atom": 13, "magnetic_order": "none"}, "notes_on_the_results": {"notes": ["The bands are r²SCAN's, corrected by a fit to HSE06's own levels at 38 k-points. Near the edges the fit misses a point that is left out of it by about 6 meV, on average.", "The bands have a gap of 2.65 eV, against a gap of 2.20 eV in r²SCAN with spin–orbit coupling.", "Within 0.3 eV of their bottom, the conduction bands have minima at Γ (one valley).", "A null Seebeck coefficient at one doping is where the Fermi level would lie over 0.5 eV beyond the gap, which wasn't calculated."], "on_the_method": {"known_error": "In our only tests with gaps over 1 eV in r²SCAN, on three oxides and TiCoSb, whose gaps reach 2.2 eV, it fell short of all 14 measured coefficients, typically by a third."}}, "run_times": {"this_property": ["r²SCAN+SOC single point with band energies, 8 runs (12 atoms, 36 k-points): from 17 s (bands at 8 k-points) to 62 s (bands at 56 k-points) on 16 vCPUs (AMD EPYC), summing to 4.8 min.", "Gaussian-process model of a hybrid's correction to the bands, 3 runs: 1 to 2 s each on 4 vCPUs (Intel Xeon), summing to 5 s.", "HSE06+SOC single point with band energies, 3 runs (12 atoms, 18 k-points, light settings): from 1.7 min to 2.6 min (both of those: bands at 9 k-points) on 32 vCPUs (AMD EPYC), summing to 6.5 min.", "BoltzTraP2, band interpolation and Boltzmann transport (12 atoms, 14 bands, 212 irreducible k-points): 15 s on 4 vCPUs (Intel Xeon).", "BoltzTraP2, band interpolation and search for valleys (12 atoms, 14 bands, 212 irreducible k-points): 10 s on 4 vCPUs (Intel Xeon).", "Together these used 4.8 vCPU-hours."]}}